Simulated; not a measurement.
{"reaction": "[Ta(C₂H₃O₂)(OH)₅]⁻ ⇌ [TaO(C₂H₃O₂)(OH)₄]²⁻ + H⁺", "what": "Loss of a proton from Ta(V) with 1 × acetate, at a net charge of −1", "ligand": {"name": "acetate", "as_a_neutral_molecule": "C₂H₄O₂", "SMILES_without_its_movable_protons,_and_with_its_donors_numbered": "[O-:1]C(C)=[O:2]"}, "about": "An equilibrium in water at 25 °C and infinite dilution, of the sort that decides what wet etches, cleans and polishes dissolve and keep in solution. A complex here has one central atom, and is given in its lowest form found, with whatever number of bound waters that has. Ions and ligands are crossed to fill series, so many of these species would really precipitate, polymerise or react further, or form too slowly to be seen, and none of that is considered.", "series": ["Loss of a proton from M(V) with 1 × acetate, at a net charge of −1", "Loss of a proton from Ta(V) with 1 × L, at a net charge of −1", "Loss of a proton from Ta(V) with n × acetate, at a net charge of −1", "Loss of a proton from Ta(V) with 1 × acetate, at a net charge of q"], "method": {"solvent": "There are two models of the water, both inside a continuum. The fuller one gives each solute 12 explicit outer waters, beyond any that are bound to its centre. The other has no outer waters. The continuum has no hydrogen bonds, and hydrates small or highly charged ions too weakly, so without outer waters a reaction that neutralises charge is often too favourable by many powers of ten.", "structures": "The learned potential OrbMol-v2, with a cheap continuum and corrections from DFT, searched the number of bound waters, the donors, the protons' places, the shape and the conformation. The lowest forms were then relaxed in B3LYP-D4 by PySCF, in C-PCM water with SMD's radii, with def2-SVP on H to F, def2-TZVP on heavier atoms (less the main groups' f functions), and diffuse functions on N, chalcogens and halogens. They were ranked by their free energy in ωB97M-V, the main method, less 8 kJ/mol for each bound water, which is our estimate of its gain from outer waters. The lowest was given outer waters, as were any close second and any likely form with one or two more bound waters, which may last only among outer ones. The lowest of those was then taken, by that method and the potential's vibrations, or by DFT's own where those were in doubt. It's used in every method. The model with no outer waters uses the form from which that cluster was begun, which needn't be its own lowest. Except under its clusters, a species is described below as it is with no outer waters.", "outer_waters": "The learned potential searched about 250 arrangements of the outer waters on that form, and B3LYP-D4 relaxed the whole of the likeliest cluster in which the solute keeps its protons and ligands. Its vibrations are from one-sided differences of DFT's forces, less the potential's estimate of their anharmonic error. A solute X has the chemical potential of X(H₂O)₁₂, less that of (H₂O)₁₂ at a twelfth of the liquid's concentration. One minimum so stands for the liquid's many arrangements. Bound waters may come off as it relaxes, which leaves more than 12 outer ones, and those further ones are subtracted at water's own chemical potential. The solute's conformation isn't searched again among the waters, so it may keep an inner hydrogen bond that they would really open. A free ligand, or an ion with only water's ligands, usually has the mean of two or three independent searches. Any CCSD(T) value with outer waters is ωB97M-V's, plus what CCSD(T) changes in the reaction without them, in which each proton is for this counted as H₃O⁺ less H₂O. There is none if a species has another form among the waters.", "free_energies": "All methods share the terms for nuclear motion: a rigid rotor with B3LYP-D4's unscaled harmonic vibrations, from differences of its forces, with Grimme's free-rotor entropy for modes under about 100 cm⁻¹. Small imaginary wavenumbers, which waters' nearly free turns often give, count as real. The terms include the spin's multiplicity and the symmetry number, which for a complex and its clusters is that of its donors on the nearest ideal polyhedron, halved if it's chiral and its ligand isn't. A linear complex has the whole molecule's, if that is larger. Other forms, conformers and orbital degeneracy aren't counted. Solutes are at 1 mol/L, and water is the pure liquid.", "stand_ins": "So it searched again, with a closed-shell element standing in for the centre, for the forms and outer waters of [Ta(C₂H₃O₂)(OH)₅]⁻, and for the forms and outer waters of [TaO(C₂H₃O₂)(OH)₄]²⁻. DFT relaxed both results with the real element, and the second was taken if it was clearly lower or a new form.", "energies": "Final energies are single points by PySCF, in the def2-TZVPD basis with density fitting, in SMD's continuum of water at 25 °C, with SMD18's radii for Br and I and at least 2 Å for each metal. Elements past Kr have def2's scalar-relativistic core potentials, and there is no other relativity, no spin–orbit coupling and no counterpoise correction. The second continuum is C-PCM, with 1.2 times the van der Waals radii (1.32 Å for H, and at least 2.4 Å for metals) and no surface tensions. The values in a vacuum are on the same structures. There most ions with two or more negative charges don't bind their last electrons, which only the basis holds in. CCSD(T) is a composite estimate of its basis limit in a vacuum, with ωB97M-V's solvation energy added: Hartree–Fock in quadruple zeta, MP2's correlation extrapolated from triple and quadruple zeta (both by PySCF), and Psi4's DLPNO-CCSD(T) less its local MP2 in triple zeta, with its normal cut-offs, but for a tight one on pairs and looser ones on triples. The bases are jun-cc-pV(n+d)Z for H, B to F and Al to Cl, cc-pwCVnZ for the d block, and aug-cc-pwCVnZ less its highest diffuse shell for the heavier p block, with core potentials from Cu on. The d block's outer cores and the heavier p block's d shells are correlated, and other cores are frozen. On 14 small reactions of ours, the local approximation was 0.014 eV (0.6% of their mean size) from canonical CCSD(T) on average, and at most 0.04 eV (3%), and bound every complex a little too weakly. The local approximation can err more for a metal's oxo ions than for other species. On seven such reactions it was within 0.04 eV of canonical CCSD(T) for four, and off by 1.0, 2.2 and 2.3 powers of ten for the rest, the last being for HMnO₄'s pKa with no outer waters, which it puts at −2.0 against the canonical −4.3 (about 50% off).", "water": "With outer waters, a water molecule's chemical potential is the step from (H₂O)₁₂ to (H₂O)₁₃, by the means of about 16 searches of each. Without them, it's that of one molecule in the continuum, at 55.34 mol/L.", "protons": "With outer waters, the proton's chemical potential is calculated, as the step from (H₂O)₁₂ to H⁺(H₂O)₁₂. Without them it isn't calculated: its hydration free energy is −1112.5 kJ/mol, which Tissandier and colleagues derived from measurements (as given by Kelly, Cramer and Truhlar, J. Phys. Chem. B 111, 408).", "properties": "Charges, spins and Wiberg's bond orders are of ωB97M-V's orbitals in SMD, in intrinsic atomic orbitals that are built on the free atoms' Hartree–Fock orbitals. The frontier levels are that calculation's too, where the lowest empty one is often a diffuse state, and the dipole is about the centre of mass.", "tests": "Of 464 species that were searched again with twice the starts, 13 came out over 14 kJ/mol lower with outer waters, which is 2.5 powers of ten in a constant, and 13 as much higher. The largest fall was 25 kJ/mol. Of 925 searches of outer waters on ions that had several, 1 ended over 25 kJ/mol above their middle one, or the lower of two. Such a stray is left out, but wouldn't be noticed in a complex with a ligand, which nearly always has only one. In 189 reactions with no outer waters, ωB97M-V/def2-QZVPPD was 2.9 kJ/mol from the main method on average (4.2% of their free energies' mean size). In 189 reactions with no outer waters, ωB97M-V by Psi4 was 0.9 kJ/mol from the main method on average (1.3% of their free energies' mean size).", "runs": "The runs below include those on rival forms, whose warnings needn't apply to the forms that are used."}, "results": [{"model": "with 12 outer waters", "equation": "[Ta(C₂H₃O₂)(OH)₅]⁻ ⇌ [TaO(C₂H₃O₂)(OH)₄]²⁻ + H⁺", "known_error": "Against 183 pKa values of complexes and oxoacids that were measured, or follow from measured constants, ωB97M-V's values with 12 outer waters were 1.6 powers of ten off on average (26% of their mean size), with a mean error of −0.3. The other methods' average misses were: PBE0-D3(BJ) 2.2, r²SCAN-D4 2.6, CCSD(T) 2.1 (on 81). Between like-charged cases that differ only in the ion or the ligand, the 1548 changes were off by 55% of their measured mean size, and 90% of the 1221 of a power of ten or more had the right sign. Within one oxidation state, the 563 changes were off by 80% of their measured mean size, and 85% of the 362 of a power of ten or more had the right sign. The check of ωB97M-V, whose marks were 2 powers of ten, 50% and 85%, was missed. For the 29 with this case's charges, the mean error was +0.0, with a standard deviation of 1.6. Too few have this ion or this ligand to give an error for those.", "scatter": "Independent searches of one solute's outer waters scatter by about 6 kJ/mol, which here is a standard deviation of about 1.4 in the value.", "pKa": {"ωB97M-V": 8.6, "PBE0-D3(BJ)": 7.2, "r²SCAN-D4": 7.5, "CCSD(T)": 6.0}, "agreement": "The 4 methods agree in sign, and span 2.6, or 30% of ωB97M-V's value. They share the structures and the model of the water, whose errors aren't in that spread."}, {"model": "with no outer waters", "equation": "[Ta(C₂H₃O₂)(OH)₅]⁻ ⇌ [TaO(C₂H₃O₂)(OH)₄]²⁻ + H⁺", "known_error": "Against 184 pKa values of complexes and oxoacids that were measured, or follow from measured constants, ωB97M-V's values with no outer waters were 3.7 powers of ten off on average (61% of their mean size), with a mean error of −1.6. The other methods' average misses were: PBE0-D3(BJ) 3.7, r²SCAN-D4 3.6, LC-ωPBE-D3(BJ) 3.8, CCSD(T) 4.3 (on 98). Between like-charged cases that differ only in the ion or the ligand, the 1583 changes were off by 91% of their measured mean size, and 87% of the 1256 of a power of ten or more had the right sign. Within one oxidation state, the 564 changes were off by 118% of their measured mean size, and 85% of the 363 of a power of ten or more had the right sign. The check of ωB97M-V, whose marks were 2 powers of ten, 50% and 85%, was missed. For the 29 with this case's charges, the mean error was +2.8, with a standard deviation of 2.9. Too few have this ion or this ligand to give an error for those.", "pKa": {"ωB97M-V": 8.7, "PBE0-D3(BJ)": 11.6, "r²SCAN-D4": 10.7, "LC-ωPBE-D3(BJ)": 11.7, "CCSD(T)": 7.8}, "agreement": "The 5 methods agree in sign, and span 3.9, or 45% of ωB97M-V's value. They share the structures and the model of the water, whose errors aren't in that spread.", "in_another_continuum": {"ωB97M-V in C-PCM": 12.7}}], "free_energy's_parts_kJ_per_mol": {"ωB97M-V energy in a vacuum": 1804.0, "ωB97M-V SMD solvation": -594.1, "the protons' cited hydration": -1112.5, "B3LYP-D4 nuclear motion, with spin and symmetry": -47.7, "total with no outer waters": 49.7, "ωB97M-V change to the model with outer waters": -0.9, "total with 12 outer waters": 48.8}, "species": [{"species": "[Ta(C₂H₃O₂)(OH)₅]⁻", "spin": "singlet", "coordination_number": 6, "shape": "octahedral", "opposite_each_other": ["OH and OH", "OH and OH", "OH and carboxyl O of C₂H₃O₂"], "bonds_to_the_centre": [{"donor": "carboxyl O of C₂H₃O₂", "B3LYP-D4_lengths_Å": [2.181], "ωB97M-V_bond_orders": [0.4]}, {"donor": "OH", "B3LYP-D4_lengths_Å": [1.943, 1.959, 1.985, 1.995, 2.0], "ωB97M-V_bond_orders": [0.9, 0.85, 0.78, 0.77, 0.75]}], "ωB97M-V_charges_e": {"Ta": 1.98, "C₂H₃O₂": -0.63, "OH, on average": -0.47}, "most_positive_proton": {"on": "O", "ωB97M-V_charge_e": 0.407, "B3LYP-D4_bond_length_Å": 0.969}, "ωB97M-V_levels_eV": {"highest filled": -10.18, "lowest empty": 0.841}, "ωB97M-V_dipole_D": 7.38, "ωB97M-V_SMD_solvation_energy_kJ_per_mol": -284.8, "CCSD_T1_diagnostic": 0.0182, "B3LYP-D4_zero_point_energy_kJ_per_mol": 299.6, "symmetry_number": 4, "searched": {"relaxations by the learned potential": 1056, "constitutions ranked by DFT": 82, "forms that DFT began to relax": 24}, "other_forms": [{"form": "[TaO(C₂H₃O₂)(OH)₃]⁻", "spin": "singlet", "shape": "octahedral", "donors": {"carboxyl O of C₂H₃O₂": 2, "O": 1, "OH": 3}, "free_energy_above_it_with_no_outer_waters_kJ_per_mol": {"ωB97M-V": -5.2, "PBE0-D3(BJ)": -4.8, "r²SCAN-D4": -1.2, "LC-ωPBE-D3(BJ)": -5.1}}, {"form": "[Ta(C₂H₃O₂)(OH)₅]⁻", "spin": "singlet", "shape": "pentagonal bipyramidal", "donors": {"carboxyl O of C₂H₃O₂": 2, "OH": 5}, "free_energy_above_it_with_no_outer_waters_kJ_per_mol": {"ωB97M-V": 3.9, "PBE0-D3(BJ)": 11.1, "r²SCAN-D4": 4.6, "LC-ωPBE-D3(BJ)": 7.5}}], "B3LYP-D4_harmonic_wavenumbers_cm⁻¹": "35 51 67 96 118 123 162 171 174 200 218 231 257 268 282 325 337 351 460 495 499 510 549 560 573 613 614 619 653 669 737 907 988 1026 1046 1337 1406 1419 1426 1586 3044 3125 3164 3298 3808 3824 3825 3838", "B3LYP-D4_atoms_Å": "Ta 0.000 0.000 0.000; O 0.866 1.785 0.907; C 0.502 2.652 1.790; C 1.507 3.739 2.089; O -0.600 2.620 2.377; H 1.117 4.452 2.826; H 2.433 3.280 2.470; H 1.764 4.267 1.158; O -0.739 -1.608 -0.842; O -0.733 1.106 -1.489; O -1.510 0.453 1.135; O 0.811 -1.088 1.470; O 1.767 0.016 -0.903; H -1.401 1.252 1.711; H 1.691 -1.474 1.357; H 2.463 0.666 -0.731; H -0.219 1.255 -2.295; H -0.604 -2.466 -0.415", "forms_compared_with_outer_waters": {"about": "Each is from its own search, and as DFT left it. Their free energies are by ωB97M-V and the learned potential's vibrations, and are unsure by about 10 kJ/mol. ", "forms": [{"form": "[Ta(C₂H₃O₂)(OH)₅]⁻", "spin": "singlet", "shape": "octahedral", "donors": {"carboxyl O of C₂H₃O₂": 1, "OH": 5}, "free_energy_kJ_per_mol": 0}, {"form": "[Ta(C₂H₃O₂)(OH)₅]⁻", "spin": "singlet", "shape": "pentagonal bipyramidal", "donors": {"carboxyl O of C₂H₃O₂": 2, "OH": 5}, "free_energy_kJ_per_mol": 30}]}, "its_clusters_with_outer_waters": [{"hydrogen_bonds_given_to_the_outer_waters": 4, "hydrogen_bonds_taken_from_them": 8, "ωB97M-V_charge_on_them_e": -0.22, "B3LYP-D4_bonds_to_the_centre_Å": {"carboxyl O of C₂H₃O₂": [2.153], "OH": [1.962, 1.973, 1.977, 1.994, 1.995]}, "ωB97M-V_chemical_potential_less_that_with_no_outer_waters_kJ_per_mol": -16.4}], "the_first_cluster's_B3LYP-D4_atoms_Å": "Ta 0.000 0.000 0.000; O 0.575 1.752 1.112; C 0.049 2.549 1.979; C 0.850 3.784 2.300; O -1.048 2.327 2.535; H 0.349 4.401 3.056; H 1.847 3.487 2.659; H 0.997 4.367 1.378; O -0.539 -1.581 -1.051; O -0.482 1.102 -1.569; O -1.725 0.355 0.865; O 0.585 -1.224 1.462; O 1.912 0.104 -0.556; H -1.731 1.053 1.565; H 1.281 -1.909 1.352; H 2.264 0.875 -1.058; H 0.014 1.070 -2.423; H -0.396 -2.496 -0.691; O 1.065 -1.839 -3.338; H 1.903 -2.014 -2.863; H 0.416 -1.755 -2.602; O -0.189 -4.113 -0.079; H 0.733 -3.998 0.239; H -0.736 -3.918 0.717; O 2.851 2.171 -2.120; H 2.453 3.049 -1.878; H 3.806 2.319 -2.188; O 1.639 4.497 -1.427; H 1.675 5.149 -2.143; H 0.677 4.273 -1.329; O -0.954 3.717 -1.095; H -0.846 2.745 -1.278; H -1.547 4.040 -1.790; O -3.604 -1.641 0.883; H -3.579 -1.879 -0.070; H -3.008 -0.854 0.925; O -3.120 -1.979 -1.883; H -2.168 -1.814 -1.670; H -3.139 -2.872 -2.260; O 1.060 0.904 -3.854; H 1.157 -0.071 -3.739; H 1.817 1.304 -3.373; O 3.176 -2.050 -1.444; H 2.771 -1.200 -1.104; H 4.111 -1.855 -1.604; O 2.331 -3.314 0.809; H 2.790 -2.952 0.010; H 3.009 -3.758 1.339; O -1.518 -3.042 2.116; H -0.826 -2.353 2.008; H -2.317 -2.631 1.709; O -0.119 -0.190 3.962; H 0.178 -0.590 3.114; H -0.560 0.630 3.682"}, {"species": "[TaO(C₂H₃O₂)(OH)₄]²⁻", "spin": "singlet", "coordination_number": 6, "shape": "distorted octahedral", "opposite_each_other": ["O and carboxyl O of C₂H₃O₂", "OH and OH", "OH and OH"], "bonds_to_the_centre": [{"donor": "carboxyl O of C₂H₃O₂", "B3LYP-D4_lengths_Å": [2.354], "ωB97M-V_bond_orders": [0.25]}, {"donor": "O", "B3LYP-D4_lengths_Å": [1.794], "ωB97M-V_bond_orders": [1.59]}, {"donor": "OH", "B3LYP-D4_lengths_Å": [1.995, 2.031, 2.033, 2.056], "ωB97M-V_bond_orders": [0.76, 0.68, 0.68, 0.62]}], "ωB97M-V_charges_e": {"Ta": 1.86, "C₂H₃O₂": -0.74, "OH, on average": -0.56, "O": -0.89}, "most_positive_proton": {"on": "O", "ωB97M-V_charge_e": 0.382, "B3LYP-D4_bond_length_Å": 0.967}, "ωB97M-V_levels_eV": {"highest filled": -9.804, "lowest empty": 0.963}, "ωB97M-V_dipole_D": 10.33, "ωB97M-V_SMD_solvation_energy_kJ_per_mol": -878.9, "CCSD_T1_diagnostic": 0.019, "B3LYP-D4_zero_point_energy_kJ_per_mol": 272.2, "symmetry_number": 4, "searched": {"relaxations by the learned potential": 352, "constitutions ranked by DFT": 29, "forms that DFT began to relax": 18}, "B3LYP-D4_harmonic_wavenumbers_cm⁻¹": "1i 39 50 100 137 142 156 168 173 194 219 239 241 257 272 298 315 463 472 488 505 565 608 616 625 636 653 708 833 916 988 1021 1044 1341 1406 1426 1445 1562 3040 3121 3155 3400 3818 3821 3824", "B3LYP-D4_atoms_Å": "Ta 0.000 0.000 0.000; O -0.316 2.309 -0.331; C -0.520 3.032 -1.364; C -0.629 4.527 -1.129; O -0.638 2.574 -2.529; H 0.260 4.883 -0.585; H -0.732 5.079 -2.072; H -1.504 4.728 -0.491; O -0.442 -0.092 -1.943; O 0.107 -1.753 0.364; O -1.948 0.190 0.550; O 1.912 0.406 -0.635; O 0.608 0.711 1.802; H 0.721 1.668 1.880; H -2.310 1.084 0.478; H 2.522 0.640 0.079; H -0.528 0.806 -2.342", "its_clusters_with_outer_waters": [{"hydrogen_bonds_given_to_the_outer_waters": 1, "hydrogen_bonds_taken_from_them": 9, "ωB97M-V_charge_on_them_e": -0.66, "B3LYP-D4_bonds_to_the_centre_Å": {"carboxyl O of C₂H₃O₂": [2.282], "O": [1.825], "OH": [1.961, 2.016, 2.036, 2.067]}, "ωB97M-V_chemical_potential_less_that_with_no_outer_waters_kJ_per_mol": -24.4}], "the_first_cluster's_B3LYP-D4_atoms_Å": "Ta 0.000 0.000 0.000; O -0.093 2.280 0.019; C -0.519 3.158 -0.809; C -0.358 4.604 -0.396; O -1.048 2.873 -1.912; H 0.709 4.816 -0.223; H -0.752 5.289 -1.157; H -0.881 4.770 0.559; O -0.907 0.236 -1.722; O 0.146 -1.819 0.054; O -1.738 0.155 1.009; O 1.803 0.367 -0.942; O 0.987 0.390 1.737; H 1.186 1.315 1.947; H -1.697 -0.091 1.951; H 2.516 0.656 -0.355; H -1.044 1.195 -1.965; O 3.035 -1.353 2.414; H 2.318 -0.712 2.196; H 2.939 -2.047 1.729; O 2.983 -1.778 -2.168; H 2.995 -2.385 -1.399; H 2.550 -0.969 -1.794; O 2.493 -3.126 0.258; H 1.598 -2.699 0.182; H 2.321 -4.072 0.367; O -0.693 -0.732 3.666; H -0.016 -0.284 3.110; H -0.691 -1.649 3.311; O -0.908 -1.130 -4.054; H -0.188 -1.800 -3.956; H -0.914 -0.654 -3.185; O 2.037 1.915 -3.140; H 1.937 1.345 -2.330; H 2.960 1.797 -3.410; O 0.996 -3.074 -3.588; H 1.727 -2.600 -3.120; H 0.472 -3.482 -2.863; O 0.390 1.072 -5.240; H -0.079 0.281 -4.891; H 0.964 1.360 -4.495; O -2.796 -3.013 -3.063; H -2.150 -3.412 -2.442; H -2.260 -2.324 -3.511; O -0.602 -3.188 2.293; H -0.330 -2.717 1.464; H 0.176 -3.707 2.545; O -0.649 -3.873 -1.464; H -0.385 -3.124 -0.862; H -0.548 -4.681 -0.941; O -3.504 2.157 0.541; H -4.300 1.931 1.042; H -2.868 1.418 0.731"}], "run_times": ["a search by a learned potential (OrbMol-v2, with a cheap continuum), with single points by B3LYP-D4 in C-PCM water in PySCF, 2 runs (3 to 21 atoms): 18 to 339 s each on 8 vCPUs (AMD EPYC).", "relaxation of the likeliest forms by B3LYP-D4 in C-PCM water, in PySCF, 6 runs (18 to 21 atoms): 231 to 716 s each on 8 vCPUs (AMD EPYC, Intel Xeon).", "a search by a learned potential (OrbMol-v2, with a cheap continuum), with single points and forces by B3LYP-D4 in C-PCM water in PySCF, 3 runs (20 to 21 atoms): 383 to 542 s each on 8 vCPUs (AMD EPYC).", "a search by a learned potential (OrbMol-v2, with a cheap continuum and a closed-shell stand-in for the centre), with single points by B3LYP-D4 in C-PCM water in PySCF (21 atoms): 239 s on 8 vCPUs (AMD EPYC).", "a search by a learned potential (OrbMol-v2, with a cheap continuum and a closed-shell stand-in for the centre), with single points and forces by B3LYP-D4 in C-PCM water in PySCF, 3 runs (20 to 21 atoms): 424 to 744 s each on 8 vCPUs (AMD EPYC).", "relaxation of the likeliest forms by B3LYP-D4 in C-PCM water, in PySCF (3 atoms): 17 s on 4 vCPUs (AMD EPYC).", "vibrations by B3LYP-D4 in C-PCM water, in PySCF (3 atoms): 5 s on 4 vCPUs (AMD EPYC).", "def2-TZVPD single points in PySCF, in four functionals in SMD water, and in ωB97M-V also in C-PCM and a vacuum, 11 runs (3 to 18 atoms): 11 to 681 s each on 4 vCPUs (AMD EPYC, Intel Xeon).", "vibrations by B3LYP-D4 in C-PCM water, in PySCF, 4 runs (15 to 18 atoms): 252 to 450 s each on 16 vCPUs (AMD EPYC, Intel Xeon).", "a search for forms with more bound waters by a learned potential (OrbMol-v2, with a cheap continuum), with single points by B3LYP-D4 in C-PCM water in PySCF, 2 runs (20 to 21 atoms): 66 to 72 s each on 8 vCPUs (AMD EPYC).", "a search of outer waters by a learned potential (OrbMol-v2, with a cheap continuum), 3 runs (53 to 54 atoms): 1,072 to 1,128 s each on 32 vCPUs (AMD EPYC).", "relaxation with outer waters by B3LYP-D4 in C-PCM water, in PySCF, 6 runs (53 to 54 atoms): 583 to 1,556 s each on 16 vCPUs (AMD EPYC).", "a search of outer waters by a learned potential (OrbMol-v2, with a cheap continuum), with a closed-shell stand-in for the centre, 3 runs (53 to 54 atoms): 1,159 to 1,531 s each on 32 vCPUs (AMD EPYC).", "def2-TZVPD single points in PySCF, in three functionals in SMD water, 3 runs (53 to 54 atoms): 733 to 842 s each on 32 vCPUs (AMD EPYC).", "vibrations with outer waters by B3LYP-D4 in C-PCM water, in PySCF, 4 runs (53 to 54 atoms): 2,170 to 2,950 s each on 32 vCPUs (AMD EPYC, Intel Xeon)."]}